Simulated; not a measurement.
{"material": "amorphous SiO₂/largely crystalline HfO₂ with an oxide layer of 75% Sm and 25% Ta", "family": "dipole layers between amorphous silica and largely crystalline hafnia", "design": {"dopant": "Sm", "codopant": "Ta", "share": 25}, "added_cations_1e14_per_cm2": {"Sm": 5.44, "Ta": 1.81}, "method": "Learned potentials made this structure. NEP89 quenched the two films, and PET-MAD relaxed them, and then, with every mass set to 25 u, melted the middle of the stack at 5000 K, held it at 3200 K for 4.5 ps, cooled it to 1400 K in 9 ps and then to 100 K, and relaxed it. r²SCAN in our DFT code at 500 eV (PAW, Γ point, dipole correction) then relaxed it for up to 12 steps, towards 0.12 eV/Å. Atoms tagged 0 stayed where the potentials put them, and those tagged 2 moved as one body. The undoped stacks' and crystalline oxides' values were calculated beforehand in our DFT code, with the same PAW files. A threshold shift is the vacuum step of a blank, which is the same stack with a layer of HfO₂, less this stack's. The learned potential is poor for open 4f shells, so it melted Y in place of Sm, and only the DFT relaxation tells the two apart. There Sm is trivalent, with its 4f electrons held in the core, so their levels are left out of the gap.", "check_against_measurements": "This method missed its check: for six elements, differences between mean shifts were 0.32 V off, where 0.25 was allowed and predicting no change gives 0.44. That supports a large change's direction, and not its size. The other quantities are unchecked. No measured shift was compared for Sm.", "limits": "There is no silicon channel, gate metal or fixed charge, and the layer was put at the interface by hand. The potentials have no explicit long-range electrostatics. PET-MAD's energies favour large dipoles more than r²SCAN's do, so it probably exaggerates differences between layers. The slab's free faces can set its gap. The melt's height is fixed by an assumed volume for each oxide, which the added thickness mostly repeats.", "note": "This is one small glass. Its step scatters from glass to glass by 0.6 to 1.2 V, depending on the layer, so only the mean of many is a prediction. A state's shares are as our DFT code divides it among the atoms, and another division would give other shares.", "caution": "Some of these results are doubtful; see the notes after them.", "zero_of_the_shifts": "The blank only adds HfO₂ to HfO₂, which should shift nothing, yet its vacuum step lies 0.26 ± 0.05 V from that of the stack with no layer, for an unknown cause. So the zero of these shifts is unsure by about that much, and those from the blank were mostly more negative than the measured ones.", "threshold_shift_of_all_cells_V": {"mean": -0.351, "standard_error": 0.07, "cells": 128, "mean_from_the_stack_with_no_layer": -0.087}, "r2SCAN": {"vacuum_step_hafnia_less_silica_eV": -1.503, "slab_gap_eV": 3.752, "highest_filled_state_shares": {"O": 0.96, "Si": 0.02, "Hf": 0.01, "Ta": 0.0, "Sm": 0.01}, "lowest_empty_state_shares": {"O": 0.42, "Si": 0.0, "Hf": 0.57, "Ta": 0.0, "Sm": 0.01}, "threshold_shift_V": -0.017, "largest_force_left_eV_per_angstrom": 0.075, "dopants": {"Sm": {"effective_coordination_number": 5.49, "oxygen_bond_angstrom": 2.323, "share_of_its_oxygens_on_Si": 0.39, "share_of_its_oxygens_on_Hf": 0.68}, "Ta": {"effective_coordination_number": 5.2, "oxygen_bond_angstrom": 1.943, "share_of_its_oxygens_on_Si": 0.11, "share_of_its_oxygens_on_Hf": 0.67}}, "Si_O_Si_bridges": 42, "oxygens_on_one_Si": 12, "O_O_bonds": 0}, "structure_from_the_learned_potentials": {"cell_angstrom": [10.5, 10.5, 30.0], "elements": "O Si O Si O O O Si O O Si Si O O Si Si O Si O Si O O O O O O Si O O Si Si O Si O O O O O O O O O Si O Si Si Si Si O O O O O O O O Si Si O O O O Si Si O O Si O O O O Si O O Hf O Hf O O O O O O O Hf Hf O Hf O O O O O O O O O O O Hf O Hf O O O Hf Hf O Hf O Hf O O O O Hf O O O O O Hf Hf Hf O Hf O Hf O O O O O Hf Hf O Hf Hf Hf O Hf O Hf O O Ta O O O O O O O O Sm Sm Sm Sm Ta O Sm O Sm O O O", "tags": "1001101011100111000101100011100111001000000110010111100010001011001111101211211111111112221221112222222121112221222121212221111122212112222111221111111111111111111111", "positions_angstrom": [[3.877, 1.873, 14.561], [8.084, 5.656, 6.795], [2.458, 1.23, 7.991], [1.564, 1.903, 11.182], [4.162, 6.191, 10.081], [4.621, 7.228, 5.7], [2.223, 2.944, 10.122], [8.967, 0.831, 7.379], [2.404, 8.921, 12.999], [5.968, 7.837, 10.549], [3.398, 2.816, 13.307], [7.81, 8.662, 6.996], [7.625, 8.585, 8.63], [1.59, 6.469, 13.367], [2.51, 7.408, 12.436], [6.535, 9.112, 9.765], [8.011, 5.58, 8.423], [2.859, 3.557, 5.962], [8.404, 7.239, 6.468], [8.421, 9.991, 11.966], [5.014, 1.647, 7.438], [9.747, 9.652, 11.076], [4.673, 7.819, 16.927], [6.356, 9.006, 6.364], [0.539, 3.223, 8.16], [4.599, 8.04, 8.163], [5.778, 3.252, 11.168], [7.34, 7.141, 15.009], [4.475, 3.193, 12.182], [5.016, 5.669, 6.114], [3.93, 6.607, 8.59], [7.242, 10.095, 10.864], [1.293, 7.407, 9.464], [4.061, 6.885, 12.385], [9.648, 1.973, 6.431], [4.716, 5.544, 7.692], [1.39, 0.53, 10.417], [10.43, 6.488, 9.147], [6.643, 5.344, 6.03], [5.637, 10.237, 8.953], [2.336, 6.854, 8.347], [2.965, 3.714, 7.573], [6.07, 1.26, 8.585], [5.972, 4.903, 11.059], [5.268, 6.471, 11.311], [10.417, 3.417, 6.641], [4.815, 8.59, 6.634], [9.851, 1.936, 13.165], [9.85, 0.458, 8.674], [8.035, 8.79, 12.991], [0.127, 2.287, 11.752], [2.333, 3.885, 13.813], [1.788, 7.245, 10.96], [3.967, 4.629, 5.367], [7.546, 1.38, 7.937], [0.984, 8.976, 9.239], [6.875, 7.829, 13.593], [3.644, 0.997, 6.849], [3.87, 9.921, 6.419], [9.304, 4.615, 6.41], [7.061, 2.788, 11.981], [1.226, 3.705, 5.658], [9.077, 5.831, 9.582], [8.08, 5.73, 15.355], [8.76, 9.914, 6.591], [3.258, 1.998, 5.602], [0.157, 10.182, 9.844], [2.549, 1.627, 12.451], [5.731, 2.358, 9.781], [8.901, 5.375, 11.023], [0.265, 1.201, 14.312], [2.073, 2.758, 8.526], [1.046, 3.296, 20.958], [3.261, 9.117, 22.811], [10.371, 1.728, 20.259], [7.276, 9.246, 16.144], [1.509, 8.002, 23.097], [1.431, 7.678, 21.022], [1.894, 1.22, 16.416], [8.3, 5.649, 16.958], [6.405, 3.792, 19.346], [7.119, 4.497, 14.983], [4.886, 3.242, 17.199], [3.291, 9.008, 19.38], [3.521, 0.254, 20.325], [3.308, 7.113, 20.333], [9.2, 0.088, 20.239], [10.26, 0.09, 24.199], [8.508, 4.187, 24.626], [5.007, 4.186, 24.633], [8.553, 2.52, 20.995], [8.511, 1.381, 24.574], [1.512, 9.441, 24.623], [5.162, 7.831, 20.985], [4.874, 2.516, 20.94], [2.52, 3.748, 18.352], [10.259, 9.117, 22.81], [8.508, 9.439, 24.625], [5.009, 6.63, 24.576], [3.261, 5.337, 24.202], [10.256, 1.34, 22.615], [3.261, 0.086, 24.202], [1.506, 6.631, 24.568], [10.34, 2.291, 18.396], [1.505, 1.382, 24.572], [6.763, 1.868, 20.361], [10.381, 5.143, 20.971], [5.624, 0.509, 16.551], [6.76, 0.088, 24.202], [3.262, 3.867, 22.811], [8.508, 2.751, 23.1], [7.206, 1.623, 18.447], [6.755, 3.868, 22.812], [3.261, 1.34, 22.62], [5.01, 9.438, 24.629], [10.473, 9.079, 20.269], [6.754, 6.591, 22.62], [8.313, 2.045, 16.171], [6.757, 9.119, 22.81], [8.548, 5.095, 21.056], [10.259, 6.589, 22.615], [8.508, 8.002, 23.099], [6.758, 5.336, 24.204], [6.883, 8.866, 20.269], [4.304, 5.32, 20.172], [0.821, 5.113, 14.506], [8.664, 8.163, 21.007], [10.499, 1.859, 16.449], [1.512, 4.189, 24.625], [3.261, 6.59, 22.618], [5.013, 1.381, 24.578], [7.033, 7.174, 19.139], [8.511, 6.628, 24.569], [1.223, 5.013, 17.722], [3.866, 1.575, 16.648], [10.26, 3.865, 22.81], [5.009, 8.0, 23.101], [1.511, 2.751, 23.098], [10.26, 5.337, 24.199], [9.402, 5.824, 14.432], [4.266, 3.544, 19.202], [3.719, 1.388, 18.77], [5.008, 2.75, 23.102], [6.758, 1.342, 22.618], [1.434, 6.322, 16.155], [7.782, 0.384, 17.069], [2.499, 6.511, 18.619], [6.529, 6.595, 12.619], [1.383, 0.208, 20.421], [0.475, 3.856, 16.185], [10.404, 5.5, 19.069], [5.648, 0.036, 20.438], [9.531, 3.409, 13.686], [7.539, 9.584, 18.563], [2.215, 0.144, 14.168], [2.4, 8.145, 17.298], [7.837, 4.552, 12.76], [6.551, 5.643, 20.553], [5.307, 9.142, 15.868], [3.468, 9.823, 15.847], [8.525, 7.775, 17.648], [5.566, 8.712, 14.039], [7.085, 3.594, 17.13], [8.704, 0.826, 12.814], [0.061, 8.377, 18.452], [9.59, 10.475, 16.901]]}, "structure_after_r2SCAN": {"cell_angstrom": [10.5, 10.5, 30.0], "elements": "O Si O Si O O O Si O O Si Si O O Si Si O Si O Si O O O O O O Si O O Si Si O Si O O O O O O O O O Si O Si Si Si Si O O O O O O O O Si Si O O O O Si Si O O Si O O O O Si O O Hf O Hf O O O O O O O Hf Hf O Hf O O O O O O O O O O O Hf O Hf O O O Hf Hf O Hf O Hf O O O O Hf O O O O O Hf Hf Hf O Hf O Hf O O O O O Hf Hf O Hf Hf Hf O Hf O Hf O O Ta O O O O O O O O Sm Sm Sm Sm Ta O Sm O Sm O O O", "tags": "1001101011100111000101100011100111001000000110010111100010001011001111101211211111111112221221112222222121112221222121212221111122212112222111221111111111111111111111", "positions_angstrom": [[4.075, 1.845, 14.606], [8.084, 5.656, 6.795], [2.458, 1.23, 7.991], [1.671, 1.886, 11.209], [4.178, 6.183, 10.072], [4.621, 7.228, 5.7], [2.26, 2.946, 10.123], [8.967, 0.831, 7.379], [2.413, 8.725, 13.091], [5.934, 7.881, 10.549], [3.515, 2.774, 13.369], [7.81, 8.662, 6.996], [7.625, 8.585, 8.63], [1.58, 6.255, 13.311], [2.504, 7.25, 12.444], [6.554, 9.136, 9.778], [8.011, 5.58, 8.423], [2.859, 3.557, 5.962], [8.404, 7.239, 6.468], [8.489, 10.039, 11.974], [5.014, 1.647, 7.438], [9.802, 9.717, 11.079], [4.964, 7.675, 16.892], [6.356, 9.006, 6.364], [0.539, 3.223, 8.16], [4.599, 8.04, 8.163], [5.82, 3.24, 11.16], [7.263, 7.108, 14.901], [4.571, 3.198, 12.24], [5.016, 5.669, 6.114], [3.93, 6.607, 8.59], [7.288, 10.118, 10.878], [1.294, 7.406, 9.464], [4.069, 6.767, 12.394], [9.648, 1.973, 6.431], [4.716, 5.544, 7.692], [1.452, 0.54, 10.402], [10.43, 6.488, 9.147], [6.643, 5.344, 6.03], [5.637, 10.237, 8.953], [2.336, 6.854, 8.347], [2.965, 3.714, 7.573], [6.07, 1.26, 8.585], [5.991, 4.884, 11.032], [5.284, 6.458, 11.29], [10.417, 3.417, 6.641], [4.815, 8.59, 6.634], [10.01, 1.918, 13.265], [9.85, 0.458, 8.674], [8.148, 8.769, 12.938], [0.253, 2.256, 11.835], [2.417, 3.78, 13.924], [1.794, 7.215, 10.957], [3.967, 4.629, 5.367], [7.546, 1.38, 7.937], [0.984, 8.976, 9.239], [6.928, 7.854, 13.482], [3.644, 0.997, 6.849], [3.87, 9.921, 6.419], [9.304, 4.615, 6.41], [7.128, 2.749, 11.925], [1.226, 3.705, 5.658], [9.066, 5.87, 9.579], [8.117, 5.807, 15.397], [8.76, 9.914, 6.591], [3.258, 1.998, 5.602], [0.197, 10.213, 9.832], [2.69, 1.593, 12.456], [5.725, 2.346, 9.783], [8.908, 5.479, 11.037], [0.445, 1.177, 14.385], [2.073, 2.758, 8.526], [1.469, 3.21, 21.032], [3.719, 8.996, 22.932], [10.779, 1.618, 20.386], [7.607, 9.058, 16.278], [1.967, 7.882, 23.218], [1.872, 7.524, 21.145], [2.179, 1.058, 16.502], [8.386, 5.74, 16.984], [6.76, 3.635, 19.447], [7.248, 4.494, 15.054], [5.239, 3.065, 17.275], [3.738, 8.917, 19.525], [3.978, 0.182, 20.444], [3.729, 7.009, 20.393], [9.626, -0.037, 20.41], [10.718, -0.031, 24.32], [8.966, 4.067, 24.747], [5.465, 4.066, 24.754], [8.967, 2.391, 21.11], [8.969, 1.261, 24.696], [1.97, 9.321, 24.744], [5.603, 7.701, 21.102], [5.252, 2.37, 21.033], [2.9, 3.66, 18.336], [10.717, 8.997, 22.931], [8.966, 9.319, 24.746], [5.467, 6.51, 24.697], [3.719, 5.216, 24.323], [10.714, 1.22, 22.736], [3.719, -0.034, 24.323], [1.964, 6.511, 24.689], [10.653, 2.104, 18.51], [1.963, 1.262, 24.693], [7.172, 1.769, 20.447], [10.838, 5.06, 21.062], [6.006, 0.38, 16.588], [7.218, -0.033, 24.323], [3.72, 3.747, 22.932], [8.966, 2.631, 23.221], [7.59, 1.502, 18.544], [7.213, 3.748, 22.933], [3.719, 1.22, 22.741], [5.468, 9.318, 24.75], [10.948, 9.011, 20.476], [7.212, 6.47, 22.741], [8.656, 1.891, 16.22], [7.215, 8.998, 22.931], [9.023, 4.95, 21.213], [10.717, 6.469, 22.736], [8.966, 7.882, 23.22], [7.216, 5.216, 24.325], [7.339, 8.768, 20.397], [4.653, 5.19, 20.207], [0.854, 4.996, 14.584], [9.126, 8.034, 21.132], [10.797, 1.727, 16.56], [1.97, 4.069, 24.746], [3.718, 6.47, 22.739], [5.471, 1.261, 24.699], [7.468, 7.134, 19.253], [8.969, 6.508, 24.69], [1.577, 4.95, 17.778], [4.183, 1.424, 16.68], [10.718, 3.745, 22.931], [5.467, 7.88, 23.222], [1.969, 2.631, 23.219], [10.718, 5.217, 24.32], [9.488, 5.889, 14.552], [4.616, 3.398, 19.254], [4.06, 1.263, 18.84], [5.466, 2.63, 23.223], [7.216, 1.222, 22.739], [1.575, 6.259, 16.216], [8.079, 0.258, 17.152], [2.86, 6.425, 18.688], [6.553, 6.619, 12.53], [1.817, 0.123, 20.606], [0.676, 3.751, 16.321], [10.758, 5.427, 19.139], [6.073, -0.073, 20.55], [9.725, 3.422, 13.768], [7.965, 9.525, 18.699], [2.435, 0.034, 14.214], [2.683, 8.147, 17.366], [7.893, 4.542, 12.792], [6.962, 5.533, 20.647], [5.683, 8.992, 15.886], [3.865, 9.811, 15.937], [9.087, 7.759, 17.766], [5.709, 8.83, 13.973], [7.441, 3.527, 17.182], [8.821, 0.838, 12.891], [0.623, 8.396, 18.639], [9.891, 10.275, 16.93]]}, "notes_on_the_results": {"known_limit": "Where our DFT code holds a lanthanide's 4f shell in the core, it uses pslibrary's PAW files with an added f projector. That projector was set by agreement with VASP, so a repeat in VASP isn't wholly independent. "}, "run_times": ["melt and quench of 2 cells with the learned potential PET-MAD, 64 runs (166 atoms): 3,091 to 5,809 s each on 4 vCPUs (AMD EPYC, Intel Xeon).", "r²SCAN relaxation in our DFT code, 128 runs (166 atoms): 147 to 1,119 s each on 16 vCPUs (AMD EPYC, Intel Xeon).", "HSE06 single point in our DFT code, 4 runs (166 atoms): 480 to 665 s each on 16 vCPUs (AMD EPYC)."]}